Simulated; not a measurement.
{"formula": "PtSbS", "space_group": "P2_13", "property": "relaxed structure and formation energy", "method": {"name": "r²SCAN", "program": "our DFT code", "known_error": "On compounds other than oxides and halides in our tests, it missed measured formation enthalpies by 0.06 eV per atom and volumes by 1.6% on average. Its competing phases and elements may have used any of our builds. Put on one zero, their energies agreed within 0.13 meV per atom in nine of ten, but about one magnetic run in fifty ended in another state."}, "notes": ["A learned potential took the relaxation's first steps, and DFT finished it. No distortion of lower symmetry was looked for, except any that an order of spins or orbitals brings, so the crystal may be unstable against one.", "The values with spin–orbit coupling rest on a further run, with no atom moved. All the others leave it out. In our tests on six compounds, our DFT code and VASP differed by 0.01 eV per atom on average in the coupling's effect on the formation energy.", "The hull is built from a list of measured and predicted phases of these elements, in the same method. Most of those were relaxed by a learned potential and then loosely by DFT, which in a few left the potential's cell as it was.", "In our tests the cohesive energies of 22 transition metals missed by 0.4 eV per atom on average, and a compound carries its elements' errors in proportion.", "The states at the Fermi level are averaged over about 0.1 eV.", "The formation energy is relative to fcc Pt, rhombohedral Sb and orthorhombic S₈.", "Our list of phases has no other structure of this formula, so none was compared."], "values": {"formation_energy_eV_per_atom": -0.461, "energy_above_hull_meV_per_atom": 29, "cohesive_energy_eV_per_atom": 4.19, "band_gap_eV": 0.0, "states_at_fermi_level_per_eV_per_atom": 0.42, "unenhanced_sommerfeld_coefficient_mJ_per_K2_per_mol_of_atoms": 0.99, "density_g_per_cm3": 9.52, "volume_Å3_per_atom": 20.29, "magnetic_order": "none", "formation_energy_with_spin_orbit_eV_per_atom": -0.436, "band_gap_with_spin_orbit_eV": 0.0, "dimensions_of_bonding": 3, "is_polar": false, "nearest_neighbours_Å": {"Sb–S": 2.52, "Pt–S": 2.58}, "neighbours": {"Pt": "3 S at 2.58 Å and 3 Sb at 2.64 Å", "Sb": "1 S at 2.52 Å and 3 Pt at 2.64 Å [3 more S at 3.49 Å]", "S": "1 Sb at 2.52 Å and 3 Pt at 2.58 Å"}, "shortest_distances_of_other_pairs_Å": {"Sb–Sb": 3.82}, "lowest_mixture_of_other_formulas": [{"formula": "PtS2", "space_group": "P-3m1", "share_of_atoms": 0.5, "formation_energy_eV_per_atom": -0.45, "structure_is_from": "the Materials Project"}, {"formula": "PtSb2", "space_group": "Pa-3", "share_of_atoms": 0.5, "formation_energy_eV_per_atom": -0.53, "structure_is_from": "the Materials Project"}], "energy_above_that_mixture_meV_per_atom": 29}, "measured": ["The measured Debye temperature is 256 K, from the low-temperature heat capacity, on a polycrystal (Mizutani et al., arXiv:1908.11507, 2019).", "The measured superconducting critical temperature is 0.15 K, from the onset of zero resistance, on a polycrystal (Mizutani et al., arXiv:1908.11507, 2019).", "The measured Sommerfeld coefficient is 4.22 mJ/K² per mole of formula units, from 2 to 4.5 K, from the heat capacity, on a polycrystal (Mizutani et al., arXiv:1908.11507, 2019).", "Measured: Sommerfeld coefficient 1.41 mJ/(K² mol of atoms) (from 2 to 4.5 K, from the heat capacity, on a polycrystal)."], "structure": {"cell": {"a": 6.244}, "sites": [["Pt", "4a", 0.2572, 0.2572, 0.2572], ["Sb", "4a", 0.6285, 0.6285, 0.6285], ["S", "4a", 0.8619, 0.8619, 0.8619]], "relaxed_in": "r²SCAN", "before_relaxation": {"source": "a calculated one from the Materials Project", "space_group": "P2_13", "cell": {"a": 6.287}, "sites": [["Pt", "4a", 0.2565, 0.2565, 0.2565], ["Sb", "4a", 0.6311, 0.6311, 0.6311], ["S", "4a", 0.8648, 0.8648, 0.8648]]}}, "notes_on_the_results": {"notes": ["Through its 3 S, Pt shares corners with 6 Pt (Pt–S–Pt 115°). That count leaves out Sb.", "The relaxed crystal is itself among the listed phases, one from the Materials Project, and the Materials Project or the COD lists a sample in its space group.", "No lower state came from starting with parallel or opposed spins."]}, "run_times": {"relaxation_and_ground_state": ["Our DFT code, r²SCAN single point, 6 runs (12 atoms): from 10 s (128 k-points, light settings) to 20 s (432 k-points) on 4 vCPUs (AMD EPYC), summing to 94 s.", "Our DFT code, r²SCAN single point, 5 runs (spin-polarised, light settings): from 16 s (12 atoms, 128 k-points) to 22 s (24 atoms, 64 k-points) on 16 vCPUs (AMD EPYC), summing to 96 s.", "Our DFT code, r²SCAN relaxation (12 atoms, 250 k-points, 5 steps): 11 s on 16 vCPUs (AMD EPYC).", "Our DFT code, r²SCAN single point with band energies (12 atoms, 250 k-points, bands at 60 k-points): 11 s on 16 vCPUs (AMD EPYC).", "Our DFT code, r²SCAN single point with density of states (12 atoms, 5×5×5 k-mesh, 10×10×10 k-mesh for the density of states): 10 s on 16 vCPUs (AMD EPYC).", "Our DFT code, r²SCAN+SOC single point with density of states (12 atoms, 5×5×5 k-mesh, 10×10×10 k-mesh for the density of states): 30 s on 16 vCPUs (AMD EPYC).", "Together these used 48 vCPU-minutes."]}}